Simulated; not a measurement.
{"formula": "SrSeO3", "space_group": "Pnma", "property": "lattice thermal conductivity", "of": {"temperature_K": 300}, "method": {"name": "harmonic phonons by finite displacements in r²SCAN", "program": "Our DFT code for the forces and phonopy 4.13 for the interpolation, with our own scripts for the force constants and sums", "known_error": "In our tests of r²SCAN, 11 of 136 crystals with a measured structure had an imaginary mode, and in 7 crystals whose lowest mode was at 20i to 73i cm⁻¹, VASP's lay within 9 cm⁻¹ of it."}, "notes": ["Wavevectors q are in the reciprocal axes of the conventional cell.", "The remaining notes are on the crystal's structure and ground state.", "The gap in r²SCAN is typically 20 to 30% too narrow, by our tests."], "structure": {"cell": {"a": 12.519, "b": 5.475, "c": 4.467}, "sites": [["Sr", "4c", 0.1498, 0.25, 0.0279], ["Se", "4c", 0.421, 0.25, 0.9983], ["O", "4c", 0.4452, 0.25, 0.6241], ["O", "8d", 0.1647, 0.5103, 0.5331]], "relaxed_in": "r²SCAN", "starting_structure": "a calculated one from the Materials Project"}, "values": {"conductivity_W_per_m_K": null}, "ground_state": {"method": "r²SCAN", "program": "our DFT code", "energy_above_hull_meV_per_atom": 0, "magnetic_order": "none"}, "notes_on_the_results": {"notes": ["No conductivity was calculated, since the Boltzmann equation needs every phonon to be real.", "There are imaginary modes at 2 of the 8 wavevectors that were calculated. The lowest calculated mode is 17i cm⁻¹ at q = (1/2, 0, 1/2). It has 63% of its kinetic energy on O, 21% on Se and 16% on Sr, and moves the atoms mostly along b. O moves furthest. So the crystal would probably distort at 0 K, unless zero-point motion prevents it. Heat can make such a structure stable, which harmonic phonons can't show."]}, "run_times": {"this_property": ["Our DFT code, r²SCAN single point (20 atoms, 64 k-points): 26 s on 4 vCPUs (AMD EPYC).", "Our DFT code, r²SCAN single point, 78 runs: from 9 s (20 atoms, 64 k-points) to 51 s (40 atoms, 32 k-points) on 16 vCPUs (AMD EPYC), summing to 36 min.", "Our DFT code, r²SCAN DFPT permittivity and Born charges with their ground state (20 atoms, 40 k-points, further k-points of its own for the field's response): 24 s on 16 vCPUs (AMD EPYC).", "phonopy, phonon spectrum and thermal properties from given force constants (20 atoms): 5 s on 4 vCPUs (AMD EPYC).", "phonopy, phonon density of states from given force constants (20 atoms): 3 s on 4 vCPUs (AMD EPYC).", "Together these used 9.7 vCPU-hours."]}}